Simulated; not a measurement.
{"formula": "Ba2HgSn", "space_group": "Fm-3m", "property": "relaxed structure and formation energy", "method": {"name": "r²SCAN", "program": "dft", "known_error": "On alloys and other crystals with few anions or none in our tests, it missed measured formation enthalpies by 0.05 eV per atom and volumes by 1.5% on average. Its competing phases and elements may have used any of our builds. Put on one zero, their energies agreed within 0.13 meV per atom in nine of ten, but about one magnetic run in fifty ended in another state."}, "notes": ["A learned potential took the relaxation's first steps, and DFT finished it. No distortion of lower symmetry was looked for, except any that an order of spins or orbitals brings, so the crystal may be unstable against one.", "The hull is built from a list of measured and predicted phases of these elements, in the same method. Most of those were relaxed by a learned potential and then loosely by DFT, which in a few left the potential's cell as it was.", "Our list of phases has no other structure of this formula, so none was compared.", "The relaxed crystal is itself among the listed phases, one from the Materials Project.", "With spin–orbit coupling a gap in r²SCAN is usually too narrow, so it needn't be nearer the real one than the gap without."], "caution": "Some of these results are doubtful; see the notes after them.", "values": {"formation_energy_eV_per_atom": -0.754, "energy_above_hull_meV_per_atom": 0, "cohesive_energy_eV_per_atom": 2.7, "band_gap_eV": 0.19, "gap_is_direct": false, "least_direct_gap_eV": 0.36, "density_g_per_cm3": 6.55, "volume_Å3_per_atom": 37.65, "magnetic_order": "none", "formation_energy_with_spin_orbit_eV_per_atom": -0.762, "band_gap_with_spin_orbit_eV": 0.0, "states_at_fermi_level_with_spin_orbit_per_eV_per_atom": 0.003, "dimensions_of_bonding": 3, "is_polar": false, "nearest_neighbours_Å": {"Ba–Hg": 3.66, "Ba–Sn": 3.66}, "neighbours": {"Ba": "4 Sn at 3.66 Å, 4 Hg at 3.66 Å and 6 Ba at 4.22 Å", "Hg": "8 Ba at 3.66 Å [cube]", "Sn": "8 Ba at 3.66 Å [cube]"}, "lowest_mixture_of_other_formulas": [{"formula": "Ba4HgSn2", "space_group": "R-3m", "share_of_atoms": 0.583, "formation_energy_eV_per_atom": -0.746, "structure_is_from": "Alexandria"}, {"formula": "BaHg2", "space_group": "P6/mmm", "share_of_atoms": 0.25, "formation_energy_eV_per_atom": -0.583, "structure_is_from": "the Materials Project"}, {"formula": "BaSn", "space_group": "Cmcm", "share_of_atoms": 0.167, "formation_energy_eV_per_atom": -0.846, "structure_is_from": "the Materials Project"}], "energy_above_that_mixture_meV_per_atom": -32}, "structure": {"cell": {"a": 8.446}, "sites": [["Ba", "8c", 0.25, 0.25, 0.25], ["Hg", "4a", 0, 0, 0], ["Sn", "4b", 0.5, 0.5, 0.5]], "relaxed_in": "r²SCAN", "before_relaxation": {"source": "a calculated one from the Open Quantum Materials Database", "space_group": "Fm-3m", "cell": {"a": 8.465}, "sites": [["Ba", "8c", 0.25, 0.25, 0.25], ["Hg", "4a", 0, 0, 0], ["Sn", "4b", 0.5, 0.5, 0.5]]}}, "notes_on_the_results": {"notes": ["The values with spin–orbit coupling rest on a further run, with no atom moved. All the others leave it out. The states at the Fermi level that it has with the coupling are averaged over about 0.1 eV, and the mesh of k-points doesn't resolve so few.", "With a gap as narrow as this crystal's, r²SCAN can put the wrong valley lowest, as it does in Ge.", "The formation energy is relative to bcc Ba, solid Hg and grey Sn.", "No moments survive from a start with parallel spins.", "The band gap is indirect, from a point near k = (0.39, 0.39, 0.39) to a point near k = (0.42, 0, 0). The least direct gap lies at L. Here k is in the reciprocal axes of the conventional cell.", "With spin–orbit coupling any gap is at most 0.05 eV.", "In r²SCAN, a gap as narrow as this crystal's is often half the real one, or less."]}, "run_times": {"relaxation_and_ground_state": ["The learned potential PET-MAD, first guess at the structure, which DFT may not use (4 atoms): 11 s on 4 vCPUs (AMD EPYC).", "r²SCAN single point, 5 runs (4 atoms): from 4 s (5×5×5 k-mesh, light settings) to 10 s (4×4×4 k-mesh, spin-polarised) on 4 vCPUs (Intel Xeon), summing to 33 s.", "r²SCAN relaxation, 2 runs (4 atoms): 5 s (5×5×5 k-mesh, 4 steps) and 14 s (7×7×7 k-mesh, 3 steps) on 4 vCPUs (Intel Xeon).", "r²SCAN single point with band energies, 5 runs (4 atoms, 6×6×6 k-mesh): from 4 s (bands at 7 k-points) to 10 s (bands at 49 k-points) on 4 vCPUs (Intel Xeon), summing to 35 s.", "r²SCAN+SOC single point with band energies (4 atoms, 5×5×5 k-mesh, bands at 10 k-points): 9 s on 4 vCPUs (Intel Xeon).", "r²SCAN+SOC single point with density of states (4 atoms, 1,024 k-points): 25 s on 16 vCPUs (Intel Xeon).", "Together these used 14 vCPU-minutes."]}}